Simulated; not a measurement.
{"series": "Core levels of the products of the adsorption of the compounds MMe3 on amorphous SiO₂ with 4.1 Si–CH₃ per nm²", "what_changes": "the central atom M", "about": "These values are gathered from the members' own records, and the series may have further members that aren't given here. A pair of members is compared in the methods that have both. The methods disagree on it if two put it in opposite orders, each by more than any stated margin, and it's otherwise too close to tell if one is within that margin. Signs are counted likewise. A percentage is null where the mean size is within the margin. Agreement between methods doesn't show that they're right.", "quantities": [{"quantity": "shift of the named atom's line from the free molecule's, in eV", "methods_and_checks": ["Plane-wave PAW DFT in VASP 6.6.1, as the difference of total energies with and without a core hole, corrected on a surface for the hole's periodic images. Each functional takes the same structure, which r²SCAN+rVV10 in our DFT code relaxed, mostly from a learned potential's proposal. Each element's binding energies are tied to one measured line, so the functionals' agreement on their size shows little, and it's their changes between members that test them. The runs have a frozen core, and on our test molecules r²SCAN's 2p shifts of Al, Si, P and S were on average 6 to 7% larger than all-electron PySCF's, by up to 0.6 eV, and some metals' were off by as large a share or more. A small shift whose initial- and final-state parts nearly cancel can be off by a larger one. A member with unlike atoms of an element gives the sort that its note names. Unless the quantity names an element, that atom can be of another element from one member to the next, as the one that binds comes first. Outside metals each face has its own zero, its vacuum level, so a change of binding energy between faces includes that of their potentials, and spectra wouldn't show it as it stands. Members can differ in their site and coverage, and their own records have the known errors."], "members": [{"member": "AlMe3", "note": "2p3/2 of Al in C2H6Al, bonded to 2 C, and to O of the surface; counted from free AlMe3's Al bonded to 3 C; its sort is unchecked against measurements", "r²SCAN": -0.11, "HSE06": -0.08, "PBEsol": -0.2}, {"member": "GaMe3", "note": "2p3/2 of Ga in C2H6Ga, bonded to 2 C, and to O of the surface; counted from free GaMe3's Ga bonded to 3 C; its sort is unchecked against measurements", "r²SCAN": 0.0, "HSE06": 0.05, "PBEsol": -0.09}, {"member": "InMe3", "note": "3d5/2 of In in C2H6In, bonded to 2 C, and to O of the surface; counted from free InMe3's In bonded to 3 C; its sort is unchecked against measurements", "r²SCAN": 0.06, "HSE06": 0.09, "PBEsol": -0.03}], "agreement": {"margin": 0.1, "all methods": {"on_each_member's_sign": {"agree": 0, "disagree": 0, "too_close_to_tell": 3}, "on_each_pair's_order": {"agree": 2, "disagree": 0, "too_close_to_tell": 1}}, "HSE06 against r²SCAN": {"on_each_member's_sign": {"agree": 0, "disagree": 0, "too_close_to_tell": 3}, "on_each_pair's_order": {"agree": 2, "disagree": 0, "too_close_to_tell": 1}, "mean_difference": 0.0367, "mean_absolute_difference_as_percent_of_the_mean_size": null, "mean_absolute_difference_in_changes_between_members_as_percent_of_their_mean_size": 11.8}, "PBEsol against r²SCAN": {"on_each_member's_sign": {"agree": 1, "disagree": 0, "too_close_to_tell": 2}, "on_each_pair's_order": {"agree": 2, "disagree": 0, "too_close_to_tell": 1}, "mean_difference": -0.09, "mean_absolute_difference_as_percent_of_the_mean_size": null, "mean_absolute_difference_in_changes_between_members_as_percent_of_their_mean_size": 0.0}}}, {"quantity": "C 1s binding energy from the clean face's vacuum level, in eV", "methods_and_checks": ["Plane-wave PAW DFT in VASP 6.6.1, as the difference of total energies with and without a core hole, corrected on a surface for the hole's periodic images. Each functional takes the same structure, which r²SCAN+rVV10 in our DFT code relaxed, mostly from a learned potential's proposal. Each element's binding energies are tied to one measured line, so the functionals' agreement on their size shows little, and it's their changes between members that test them. The runs have a frozen core, and on our test molecules r²SCAN's 2p shifts of Al, Si, P and S were on average 6 to 7% larger than all-electron PySCF's, by up to 0.6 eV, and some metals' were off by as large a share or more. A small shift whose initial- and final-state parts nearly cancel can be off by a larger one. A member with unlike atoms of an element gives the sort that its note names. Unless the quantity names an element, that atom can be of another element from one member to the next, as the one that binds comes first. Outside metals each face has its own zero, its vacuum level, so a change of binding energy between faces includes that of their potentials, and spectra wouldn't show it as it stands. Members can differ in their site and coverage, and their own records have the known errors."], "members": [{"member": "AlMe3", "note": "1s of C in CH3, bonded to 3 H, and to Si of the surface; its sort is unchecked against measurements", "r²SCAN": 289.29, "HSE06": 289.32, "PBEsol": 289.27}, {"member": "GaMe3", "note": "1s of C in CH3, bonded to 3 H, and to Si of the surface; its sort is unchecked against measurements", "r²SCAN": 289.28, "HSE06": 289.32, "PBEsol": 289.27}, {"member": "InMe3", "note": "1s of C in CH3, bonded to 3 H, and to Si of the surface; its sort is unchecked against measurements", "r²SCAN": 289.72, "HSE06": 289.77, "PBEsol": 289.74}], "agreement": {"margin": 0.1, "all methods": {"on_each_member's_sign": {"agree": 3, "disagree": 0}, "on_each_pair's_order": {"agree": 2, "disagree": 0, "too_close_to_tell": 1}}, "HSE06 against r²SCAN": {"on_each_member's_sign": {"agree": 3, "disagree": 0}, "on_each_pair's_order": {"agree": 2, "disagree": 0, "too_close_to_tell": 1}, "mean_difference": 0.04, "mean_absolute_difference_as_percent_of_the_mean_size": 0.0, "mean_absolute_difference_in_changes_between_members_as_percent_of_their_mean_size": 4.5}, "PBEsol against r²SCAN": {"on_each_member's_sign": {"agree": 3, "disagree": 0}, "on_each_pair's_order": {"agree": 2, "disagree": 0, "too_close_to_tell": 1}, "mean_difference": -0.00333, "mean_absolute_difference_as_percent_of_the_mean_size": 0.0, "mean_absolute_difference_in_changes_between_members_as_percent_of_their_mean_size": 9.1}}}, {"quantity": "shift from the substrate's own line, of a surface atom that the species has changed, in eV", "methods_and_checks": ["Plane-wave PAW DFT in VASP 6.6.1, as the difference of total energies with and without a core hole, corrected on a surface for the hole's periodic images. Each functional takes the same structure, which r²SCAN+rVV10 in our DFT code relaxed, mostly from a learned potential's proposal. Each element's binding energies are tied to one measured line, so the functionals' agreement on their size shows little, and it's their changes between members that test them. The runs have a frozen core, and on our test molecules r²SCAN's 2p shifts of Al, Si, P and S were on average 6 to 7% larger than all-electron PySCF's, by up to 0.6 eV, and some metals' were off by as large a share or more. A small shift whose initial- and final-state parts nearly cancel can be off by a larger one. A member with unlike atoms of an element gives the sort that its note names. Unless the quantity names an element, that atom can be of another element from one member to the next, as the one that binds comes first. Outside metals each face has its own zero, its vacuum level, so a change of binding energy between faces includes that of their potentials, and spectra wouldn't show it as it stands. Members can differ in their site and coverage, and their own records have the known errors."], "members": [{"member": "AlMe3", "note": "2p3/2 of surface Si bonded to 2 O and C, and to C of the species; its sort is unchecked against measurements", "r²SCAN": -1.28, "HSE06": -1.27, "PBEsol": -1.17}, {"member": "GaMe3", "note": "2p3/2 of surface Si bonded to 2 O and C, and to C of the species; its sort is unchecked against measurements", "r²SCAN": -1.27, "HSE06": -1.26, "PBEsol": -1.17}, {"member": "InMe3", "note": "2p3/2 of surface Si bonded to 3 O, and to C of the species; its sort is unchecked against measurements", "r²SCAN": -0.71, "HSE06": -0.7, "PBEsol": -0.63}], "agreement": {"margin": 0.1, "all methods": {"on_each_member's_sign": {"agree": 3, "disagree": 0}, "on_each_pair's_order": {"agree": 2, "disagree": 0, "too_close_to_tell": 1}}, "HSE06 against r²SCAN": {"on_each_member's_sign": {"agree": 3, "disagree": 0}, "on_each_pair's_order": {"agree": 2, "disagree": 0, "too_close_to_tell": 1}, "mean_difference": 0.01, "mean_absolute_difference_as_percent_of_the_mean_size": 0.9, "mean_absolute_difference_in_changes_between_members_as_percent_of_their_mean_size": 0.0}, "PBEsol against r²SCAN": {"on_each_member's_sign": {"agree": 3, "disagree": 0}, "on_each_pair's_order": {"agree": 2, "disagree": 0, "too_close_to_tell": 1}, "mean_difference": 0.0967, "mean_absolute_difference_as_percent_of_the_mean_size": 8.9, "mean_absolute_difference_in_changes_between_members_as_percent_of_their_mean_size": 5.3}}}]}